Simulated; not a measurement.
{"formula": "Hf2Ti4In3", "space_group": "C2/m", "property": "electric field gradients and quadrupole couplings", "method": {"name": "r²SCAN", "program": "dft", "known_error": "In our tests on 74 crystals, none a known magnet or with a U, 83 quadrupole couplings lay typically 10% from the measured ones, but small ones can be far off, and in four salts with nearly degenerate d orbitals Fe's Mössbauer splittings were mostly 1.6 to 3 times too large."}, "notes": ["The gradients are for atoms at rest. Vzz is the tensor's principal value of largest size. A coupling is the size of eQVzz/h, for the isotope's tabulated quadrupole moment Q (Stone, IAEA, INDC(NDS)-0833, 2021). A site's number counts its element's sites in the structure's order.", "Spin–orbit coupling is left out, which can move the gradients at and beside Hf and In. In our tests it moved some heavy elements' by next to nothing, and Bi's in Bi₂Se₃ by over half.", "The gradients are those of the magnetic state, whose order, uneven filling of the orbitals or slight distortion can give a site a gradient or an asymmetry that the structure's symmetry forbids. Where it makes a site's atoms differ, the largest is given. An NQR line leaves out the hyperfine field of that order, which would split it.", "The remaining notes are on the crystal's structure and ground state.", "r²SCAN can give a metal moments that are too large, or that the real one lacks, and can choose the wrong order."], "caution": "Some of these results are doubtful; see the notes after them.", "structure": {"cell": {"a": 15.002, "b": 3.236, "c": 7.922, "beta": 111.78}, "sites": [["Hf", "4i", 0.3343, 0, 0.0011], ["Ti", "4i", 0.1987, 0, 0.3355], ["Ti", "4i", 0.4619, 0, 0.6689], ["In", "2a", 0, 0, 0], ["In", "4i", 0.1358, 0, 0.6564]], "relaxed_in": "r²SCAN", "starting_structure": "a calculated one from the Alexandria database"}, "values": {"sites": {"Hf": {"Vzz_1e21_V_per_m2": -15.8, "asymmetry": 0.29, "isotope": "177Hf", "quadrupole_coupling_size_MHz": 1286, "highest_NQR_line_MHz": 273}, "Ti1": {"Vzz_1e21_V_per_m2": 2.79, "asymmetry": 0.72, "isotope": "49Ti", "quadrupole_coupling_size_MHz": 16.7, "highest_NQR_line_MHz": 3.38}, "Ti2": {"Vzz_1e21_V_per_m2": 1.11, "asymmetry": 0.39, "isotope": "49Ti", "quadrupole_coupling_size_MHz": 6.61, "highest_NQR_line_MHz": 1.4}, "In1": {"Vzz_1e21_V_per_m2": 10.9, "asymmetry": 0.41, "Vzz_axis": "along b (towards a neighbouring In)", "isotope": "115In", "quadrupole_coupling_size_MHz": 204, "highest_NQR_line_MHz": 33.5}, "In2": {"Vzz_1e21_V_per_m2": 11.8, "asymmetry": 0.63, "Vzz_axis": "along b (towards a neighbouring In)", "isotope": "115In", "quadrupole_coupling_size_MHz": 220, "highest_NQR_line_MHz": 35.4}}}, "ground_state": {"method": "r²SCAN", "program": "dft", "energy_above_hull_meV_per_atom": 27, "magnetic_order": "antiferromagnetic"}, "notes_on_the_results": {"notes": ["By Löwdin's projections, In1's p orbital along the axis of Vzz holds 0.76 electrons, and the two across it 0.96 each on average; In2's p orbital along the axis of Vzz holds 0.75 electrons, and the two across it 0.96 each on average. These counts move charge from anions to cations, so they compare only between sites with like neighbours, and to about 0.03 electron. In our tests such counts followed large changes of a gradient, but not always those of about 10%.", "At Hf, Ti1 and Ti2, a coarser mesh of k-points may change the gradient by up to a quarter, or by 0.04 × 10²¹ V/m² where it is small.", "The remaining notes are on the crystal's structure and ground state.", "In its magnetic order, a distortion strains the crystal by up to 0.4% and shifts atoms by up to 0.01 Å, which is averaged out in the structure that is given."]}, "run_times": {"this_property": ["r²SCAN single point with electric field gradients, 2 runs (18 atoms, spin-polarised): 2.5 min (280 k-points) and 6.2 min (560 k-points) on 16 vCPUs.", "r²SCAN single point (18 atoms, 384 k-points, spin-polarised): 4.7 min on 16 vCPUs (AMD EPYC).", "Together these used 3.6 vCPU-hours."]}}